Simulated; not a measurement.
{"formula": "Y3MgRh2", "space_group": "Ibam", "property": "Bader charges", "method": {"name": "r²SCAN, with Bader's analysis of the density", "program": "our DFT code", "known_error": "In our tests on over 100 crystals, our DFT code's and VASP's mean charges of an element differed by 0.01 e in the median, and by about 0.3 e at most, in perchlorates, where our DFT code's match a calculation with all the electrons."}, "notes": ["Sites are numbered by element in the order of the structure's list, and are given only where an element's atoms differ by 0.05 e or more.", "A Bader charge is not an oxidation state: in a salt it's usually smaller, and in an alloy it also counts how the atoms share the space.", "Our own script averages the atoms' charges, and gives any maximum of the density on a bond between two like atoms of a non-metal or metalloid to those atoms.", "Electrons between the atoms, as in an electride, count as an atom's unless the density has a maximum there."], "structure": {"cell": {"a": 6.529, "b": 13.095, "c": 7.037}, "sites": [["Y", "4a", 0, 0, 0.25], ["Y", "8g", 0, 0.2798, 0.25], ["Mg", "4d", 0.5, 0, 0], ["Rh", "8j", 0.2072, 0.1374, 0]], "relaxed_in": "r²SCAN", "starting_structure": "a calculated one from the Alexandria database"}, "values": {"mean_charges_e": {"Y": 1.49, "Mg": 1.14, "Rh": -2.8}, "charges_of_unlike_sites_e": {"Y1": 1.54, "Y2": 1.47}, "mean_basin_volumes_Å3": {"Y": 18.4, "Mg": 12.7, "Rh": 41.3}}, "ground_state": {"method": "r²SCAN", "program": "our DFT code", "energy_above_hull_meV_per_atom": 88, "magnetic_order": "none"}, "run_times": {"this_property": ["Our DFT code, r²SCAN single point with Bader charges (12 atoms, 320 k-points): 8 s on 16 vCPUs (AMD EPYC)."]}}